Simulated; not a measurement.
{"formula": "LaMg2Au4Al", "space_group": "R-3m", "property": "Bader charges", "method": {"name": "r²SCAN, with Bader's analysis of the density", "program": "our DFT code", "known_error": "In our tests on over 100 crystals, our DFT code's and VASP's mean charges of an element differed by 0.01 e in the median, and by about 0.3 e at most, in perchlorates, where our DFT code's match a calculation with all the electrons."}, "notes": ["Sites are numbered by element in the order of the structure's list, and are given only where an element's atoms differ by 0.05 e or more.", "A Bader charge is not an oxidation state: in a salt it's usually smaller, and in an alloy it also counts how the atoms share the space.", "Our own script averages the atoms' charges, and gives any maximum of the density on a bond between two like atoms of a non-metal or metalloid to those atoms.", "Electrons between the atoms, as in an electride, count as an atom's unless the density has a maximum there.", "The values leave out spin–orbit coupling."], "structure": {"cell": {"a": 4.513, "c": 27.474}, "sites": [["La", "3a", 0, 0, 0], ["Mg", "6c", 0, 0, 0.2371], ["Au", "6c", 0, 0, 0.1344], ["Au", "6c", 0, 0, 0.4006], ["Al", "3b", 0, 0, 0.5]], "relaxed_in": "r²SCAN", "starting_structure": "a calculated one from the Alexandria database"}, "values": {"mean_charges_e": {"La": 1.67, "Mg": 1.57, "Au": -1.63, "Al": 1.68}, "charges_of_unlike_sites_e": {"Au1": -1.5, "Au2": -1.75}, "mean_basin_volumes_Å3": {"La": 22.8, "Mg": 6.2, "Au": 29.6, "Al": 8.0}}, "ground_state": {"method": "r²SCAN", "program": "our DFT code", "energy_above_hull_meV_per_atom": 90, "magnetic_order": "none"}, "run_times": {"this_property": ["Our DFT code, r²SCAN single point with Bader charges (8 atoms, 722 k-points): 48 s on 4 vCPUs (Intel Xeon)."]}}